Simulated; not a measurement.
{"material": "amorphous La₀.₈Dy₀.₂O₁.₅ on 4H-SiC", "family": "amorphous insulators on GaN and silicon carbide", "design": {"channel": "4H-SiC", "host": "La", "guest": "Dy", "share": 0.2, "nitrogen": 0}, "what": "one cell of amorphous La₀.₈Dy₀.₂O₁.₅", "formula": "Dy7La29O54", "method": "Quenched from the melt with the learned potential PET-MAD, which also gave the vibrations, and relaxed with its cell in r²SCAN (our DFT code). The gap with vibrations is from one snapshot, so its difference from the gap at rest is noisy. A gap is at Γ. It passes over one filled level for every 20 anions, and up to as many empty ones that are spread over fewer than ten atoms. The optical permittivity is from r²SCAN in VASP.", "check_against_measurements": {"summary": "Barriers for holes were compared with 18 photoemission values from three groups, mostly of simple oxides on GaN. A change of insulator within one group's values was 0.63 eV off, against 1.03 eV for predicting no change, but among the metal oxides alone it was hardly better than predicting no change. Barriers for electrons failed the same check (1.6 eV off, no better than no change), and oxynitrides, the interface's own dipole and the other properties are unchecked.", "properties": {"barrier for holes": {"bar": "missed, with an error in a change of 0.63 eV, where 0.5 was allowed and predicting no change gives 1.03", "least_change_taken_as_resolved": "0.65 eV"}}, "failed": {"barrier for electrons": "an error in a change of 1.63 eV, against a bar of 0.50 and 1.60 for predicting no change"}}, "known_limit": "Against 12 measured cases on GaN and SiC, ten of this method's conduction edges were within about 0.8 eV, as often high as low. MgO's was about 3 eV too low, and that of an oxide of Al and Ti 1.5 eV too high. So a change in the barrier for electrons between insulators was no better than predicting none. Where our DFT code holds a lanthanide's 4f shell in the core, it uses pslibrary's PAW files with an added f projector. That projector was set by agreement with VASP, so a repeat in VASP isn't wholly independent.", "caveats": ["The learned potential treated Dy as Y. DFT has Dy with its 4f shell in the core, so the edges leave out any 4f levels.", "By our own rule, a cell is partly crystallised if its cations' strongest Bragg peak is over half a perfect crystal's. Glassy ones have 0.15 to 0.4 of it, and some lie between.", "The hybrid's gaps of these glasses can miss those of real films by about 2 eV either way. Silica's is 9.9 eV against a measured 8.9 (Afanas'ev and Stesmans, 2000), and MgO's barriers on GaN are 2.3 eV for holes and 0.1 for electrons, against a measured 1.2 and 2.8 (Supardan and colleagues, 2019)."], "quench_ps": 13.8, "partly_crystallised": false, "density_g_cm3": 6.41, "optical_permittivity_zz": 4.207, "gap_ev": {"r2scan": 3.612, "hse06": 4.588, "dielectric_dependent_pbe0": 5.219, "dielectric_dependent_pbe0_with_vibrations": 5.013}, "cations": {"Dy": {"anions_around": 5.857, "median_bond_angstrom": 2.287}, "La": {"anions_around": 6.138, "median_bond_angstrom": 2.44}}, "largest_force_left_ev_angstrom": 0.062, "structure_from_learned_potential": {"lattice_angstrom": [[11.61, 0.0, 0.0], [0.0, 11.61, 0.0], [0.0, 0.0, 11.61]], "sites_fractional": [["La", 0.5662, 0.5132, 0.2021], ["La", 0.8442, 0.1973, 0.8179], ["O", 0.514, 0.9734, 0.2979], ["O", 0.7181, 0.603, 0.0937], ["La", 0.0929, 0.4448, 0.5753], ["O", 0.6066, 0.8784, 0.826], ["La", 0.7684, 0.3061, 0.4206], ["O", 0.9247, 0.5647, 0.5727], ["La", 0.7051, 0.988, 0.3776], ["La", 0.773, 0.8817, 0.7014], ["O", 0.9678, 0.865, 0.6002], ["O", 0.4625, 0.3237, 0.1003], ["La", 0.8767, 0.1622, 0.1554], ["La", 0.109, 0.9218, 0.2215], ["O", 0.8853, 0.409, 0.8181], ["O", 0.8337, 0.9993, 0.8852], ["O", 0.5227, 0.6899, 0.2917], ["Dy", 0.1817, 0.2321, 0.3613], ["O", 0.2579, 0.3347, 0.5113], ["O", 0.1605, 0.9874, 0.0232], ["La", 0.0032, 0.9028, 0.913], ["O", 0.9633, 0.8368, 0.089], ["O", 0.8491, 0.1338, 0.3668], ["O", 0.2586, 0.8552, 0.7454], ["O", 0.9007, 0.7395, 0.8036], ["O", 0.0197, 0.3401, 0.4135], ["O", 0.9598, 0.6498, 0.2493], ["O", 0.8129, 0.0869, 0.6354], ["La", 0.7961, 0.4329, 0.004], ["O", 0.6767, 0.523, 0.8494], ["Dy", 0.0527, 0.6605, 0.0714], ["La", 0.3656, 0.9907, 0.4336], ["La", 0.2649, 0.1943, 0.6693], ["La", 0.5934, 0.1469, 0.6341], ["O", 0.6073, 0.3534, 0.3114], ["Dy", 0.309, 0.4473, 0.1314], ["O", 0.4473, 0.6456, 0.7813], ["O", 0.4515, 0.5685, 0.0442], ["O", 0.3828, 0.4781, 0.3049], ["La", 0.9465, 0.7221, 0.4427], ["O", 0.637, 0.8375, 0.0705], ["La", 0.3198, 0.6541, 0.3913], ["La", 0.1765, 0.1946, 0.0468], ["O", 0.6285, 0.1504, 0.83], ["O", 0.6841, 0.6706, 0.6434], ["O", 0.6116, 0.1553, 0.4314], ["La", 0.0102, 0.4503, 0.2471], ["Dy", 0.5991, 0.717, 0.475], ["O", 0.846, 0.3522, 0.2116], ["O", 0.0928, 0.29, 0.7122], ["O", 0.4179, 0.7933, 0.5013], ["O", 0.7616, 0.2359, 0.0011], ["O", 0.1476, 0.6486, 0.5028], ["O", 0.4871, 0.5543, 0.5096], ["O", 0.4432, 0.2997, 0.704], ["Dy", 0.073, 0.4005, 0.8691], ["O", 0.1388, 0.5459, 0.7599], ["O", 0.0899, 0.1153, 0.2257], ["Dy", 0.6559, 0.0091, 0.973], ["La", 0.5492, 0.4905, 0.6891], ["La", 0.1056, 0.7341, 0.6957], ["La", 0.5903, 0.6913, 0.9336], ["O", 0.716, 0.0496, 0.1678], ["O", 0.2832, 0.8517, 0.2959], ["O", 0.9889, 0.4914, 0.031], ["O", 0.245, 0.3987, 0.9571], ["O", 0.2965, 0.1559, 0.8727], ["O", 0.1773, 0.0859, 0.4899], ["La", 0.2985, 0.6216, 0.9087], ["O", 0.367, 0.1837, 0.3361], ["La", 0.9779, 0.046, 0.5038], ["O", 0.2087, 0.6095, 0.1475], ["La", 0.4535, 0.3551, 0.4494], ["O", 0.4779, 0.0675, 0.0266], ["O", 0.9651, 0.9099, 0.3556], ["O", 0.0078, 0.2233, 0.9645], ["O", 0.4135, 0.0427, 0.6279], ["La", 0.4548, 0.8323, 0.1717], ["La", 0.3208, 0.9581, 0.9121], ["La", 0.5315, 0.17, 0.2154], ["La", 0.455, 0.8387, 0.6882], ["O", 0.1706, 0.3385, 0.1997], ["Dy", 0.8286, 0.5781, 0.7329], ["O", 0.6295, 0.9034, 0.5564], ["O", 0.3975, 0.7931, 0.9794], ["O", 0.1284, 0.7414, 0.9197], ["O", 0.7537, 0.7687, 0.3759], ["La", 0.4677, 0.2523, 0.9121], ["O", 0.655, 0.3463, 0.5817], ["La", 0.7902, 0.7677, 0.1788]]}, "structure_after_r2scan": {"lattice_angstrom": [[11.585, -0.15, -0.055], [-0.15, 11.428, -0.012], [-0.055, -0.012, 11.801]], "sites_fractional": [["La", 0.5696, 0.5221, 0.206], ["La", 0.8476, 0.1923, 0.8188], ["O", 0.5137, 0.9754, 0.2881], ["O", 0.7201, 0.6034, 0.09], ["La", 0.0926, 0.4416, 0.5761], ["O", 0.6075, 0.8775, 0.8244], ["La", 0.7713, 0.3125, 0.42], ["O", 0.9189, 0.5525, 0.5721], ["La", 0.7024, 0.9881, 0.3763], ["La", 0.7735, 0.8799, 0.7023], ["O", 0.9649, 0.8635, 0.5945], ["O", 0.4627, 0.329, 0.0976], ["La", 0.8799, 0.1594, 0.1593], ["La", 0.1072, 0.9222, 0.226], ["O", 0.8828, 0.4051, 0.8219], ["O", 0.8375, 0.9927, 0.8834], ["O", 0.5163, 0.695, 0.2958], ["Dy", 0.1838, 0.2332, 0.3604], ["O", 0.2598, 0.3322, 0.5139], ["O", 0.1672, 0.9882, 0.0301], ["La", 0.009, 0.8993, 0.916], ["O", 0.9649, 0.836, 0.0885], ["O", 0.8462, 0.1373, 0.3686], ["O", 0.2521, 0.8605, 0.7507], ["O", 0.9041, 0.7359, 0.7944], ["O", 0.024, 0.3393, 0.4112], ["O", 0.9555, 0.6509, 0.2514], ["O", 0.8194, 0.0888, 0.6378], ["La", 0.7949, 0.4294, 0.0065], ["O", 0.6726, 0.5158, 0.8479], ["Dy", 0.0547, 0.6602, 0.0808], ["La", 0.3704, 0.9923, 0.4297], ["La", 0.2689, 0.1947, 0.6714], ["La", 0.598, 0.149, 0.6322], ["O", 0.6095, 0.3581, 0.3108], ["Dy", 0.3111, 0.4553, 0.1333], ["O", 0.444, 0.6443, 0.7771], ["O", 0.4489, 0.5828, 0.0547], ["O", 0.3832, 0.4765, 0.3061], ["La", 0.9362, 0.7162, 0.4425], ["O", 0.6319, 0.8346, 0.0672], ["La", 0.3133, 0.654, 0.3885], ["La", 0.1796, 0.1979, 0.0482], ["O", 0.6345, 0.1464, 0.8251], ["O", 0.687, 0.6688, 0.6413], ["O", 0.6075, 0.1552, 0.4306], ["La", 0.0145, 0.4512, 0.2471], ["Dy", 0.5933, 0.7199, 0.4778], ["O", 0.8452, 0.3542, 0.2104], ["O", 0.0914, 0.2857, 0.7145], ["O", 0.4122, 0.7951, 0.5047], ["O", 0.7515, 0.2223, 0.0087], ["O", 0.1426, 0.6455, 0.5036], ["O", 0.4857, 0.5558, 0.509], ["O", 0.4484, 0.2981, 0.7076], ["Dy", 0.0706, 0.4009, 0.8683], ["O", 0.1353, 0.5463, 0.7569], ["O", 0.0866, 0.1165, 0.2253], ["Dy", 0.6628, 0.0079, 0.9742], ["La", 0.5471, 0.4915, 0.6863], ["La", 0.1015, 0.7356, 0.6908], ["La", 0.59, 0.6894, 0.9321], ["O", 0.738, 0.0213, 0.169], ["O", 0.2828, 0.8528, 0.2957], ["O", 0.9885, 0.4917, 0.0311], ["O", 0.2394, 0.4166, 0.9605], ["O", 0.3011, 0.1641, 0.8752], ["O", 0.1785, 0.0812, 0.481], ["La", 0.2941, 0.623, 0.9017], ["O", 0.3669, 0.1861, 0.3275], ["La", 0.9783, 0.0458, 0.5014], ["O", 0.2028, 0.6083, 0.1737], ["La", 0.4554, 0.3563, 0.4462], ["O", 0.4868, 0.0715, 0.0246], ["O", 0.9579, 0.9077, 0.3542], ["O", 0.0094, 0.2221, 0.9653], ["O", 0.4129, 0.0462, 0.6254], ["La", 0.4494, 0.8269, 0.1658], ["La", 0.3233, 0.9629, 0.9145], ["La", 0.5307, 0.1747, 0.2124], ["La", 0.4507, 0.8428, 0.6893], ["O", 0.1736, 0.339, 0.1993], ["Dy", 0.827, 0.5711, 0.7305], ["O", 0.6279, 0.9051, 0.5567], ["O", 0.3977, 0.7955, 0.9707], ["O", 0.1273, 0.7369, 0.9277], ["O", 0.7476, 0.762, 0.3746], ["La", 0.4834, 0.2527, 0.9123], ["O", 0.6576, 0.3508, 0.5782], ["La", 0.7895, 0.7788, 0.179]]}, "run_times": ["r²SCAN and HSE06 on the channel's crystal in our DFT code (8 atoms): 8 s on 16 vCPUs (Intel Xeon).", "melt, quench and vibrations of the glass with PET-MAD, 6 runs (90 atoms): 1,246 to 1,771 s each on 4 vCPUs (AMD EPYC).", "r²SCAN relaxation of the glass in our DFT code, 6 runs (90 atoms): 284 to 1,079 s each on 16 vCPUs (Intel Xeon).", "levels of the glass in our DFT code, once with HSE06 and twice with dielectric-dependent PBE0, 6 runs (90 atoms): 351 to 621 s each on 16 vCPUs (Intel Xeon).", "melt and quench of the insulator on the channel with PET-MAD, 10 runs (265 atoms): 593 to 5,757 s each on 16 vCPUs (AMD EPYC, Intel Xeon).", "r²SCAN relaxation of the stack in our DFT code, 10 runs (361 atoms): 213 to 1,081 s each on 16 vCPUs (Intel Xeon)."]}